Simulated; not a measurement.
{"formula": "TiW2Ir9", "space_group": "P4/mmm", "property": "relaxed structure and formation energy", "method": {"name": "r²SCAN", "program": "dft", "known_error": "On alloys and other crystals with few anions or none in our tests, it missed measured formation enthalpies by 0.05 eV per atom and volumes by 1.5% on average. Its competing phases and elements may have used any of our builds. Put on one zero, their energies agreed within 0.13 meV per atom in nine of ten, but about one magnetic run in fifty ended in another state."}, "notes": ["A learned potential took the relaxation's first steps, and DFT finished it. No distortion of lower symmetry was looked for, except any that an order of spins or orbitals brings, so the crystal may be unstable against one.", "The values with spin–orbit coupling rest on a further run, with no atom moved. All the others leave it out.", "The hull is built from a list of measured and predicted phases of these elements, in the same method. Most of those were relaxed by a learned potential and then loosely by DFT, which in a few left the potential's cell as it was.", "In our tests the cohesive energies of 22 transition metals missed by 0.4 eV per atom on average, and a compound carries its elements' errors in proportion.", "The states at the Fermi level are averaged over about 0.1 eV.", "A label such as Ir1 counts that element's sites, in the structure's order.", "The formation energy is relative to ω-Ti (lower in r²SCAN than its usual form), bcc W and fcc Ir.", "Our list of phases has no other structure of this formula, so none was compared."], "structure": {"cell": {"a": 3.864, "c": 11.597}, "sites": [["Ti", "1a", 0, 0, 0], ["W", "2g", 0, 0, 0.3293], ["Ir", "1c", 0.5, 0.5, 0], ["Ir", "2e", 0, 0.5, 0.5], ["Ir", "2h", 0.5, 0.5, 0.3345], ["Ir", "4i", 0, 0.5, 0.1692]], "relaxed_in": "r²SCAN", "before_relaxation": {"source": "a calculated one from the Alexandria database", "space_group": "P4/mmm", "cell": {"a": 3.891, "c": 11.676}, "sites": [["Ti", "1a", 0, 0, 0], ["W", "2g", 0, 0, 0.3292], ["Ir", "1c", 0.5, 0.5, 0], ["Ir", "2e", 0, 0.5, 0.5], ["Ir", "2h", 0.5, 0.5, 0.3346], ["Ir", "4i", 0, 0.5, 0.1689]]}}, "values": {"formation_energy_eV_per_atom": -0.504, "energy_above_hull_meV_per_atom": 19, "cohesive_energy_eV_per_atom": 7.57, "band_gap_eV": 0.0, "states_at_fermi_level_per_eV_per_atom": 0.38, "unenhanced_sommerfeld_coefficient_mJ_per_K2_per_mol_of_atoms": 0.9, "density_g_per_cm3": 20.58, "volume_Å3_per_atom": 14.43, "magnetic_order": "none", "formation_energy_with_spin_orbit_eV_per_atom": -0.496, "band_gap_with_spin_orbit_eV": 0.0, "states_at_fermi_level_with_spin_orbit_per_eV_per_atom": 0.38, "dimensions_of_bonding": 3, "is_polar": false, "nearest_neighbours_Å": {"W–Ir": 2.68, "Ir–Ir": 2.72, "Ti–Ir": 2.73}, "neighbours": {"Ti": "12 Ir (4 at 2.73 and 8 at 2.75 Å) [cuboctahedron]", "W": "12 Ir (4 at 2.68, 4 at 2.73 and 4 at 2.77 Å) [cuboctahedron]", "Ir1": "4 Ti at 2.73 Å and 8 Ir at 2.75 Å [cuboctahedron]", "Ir2": "8 Ir (4 at 2.72 and 4 at 2.73 Å) and 4 W at 2.77 Å [cuboctahedron]", "Ir3": "8 Ir at 2.72 Å and 4 W at 2.73 Å [cuboctahedron]", "Ir4": "2 W at 2.68 Å, 8 Ir (2 at 2.72, 4 at 2.73 and 2 at 2.75 Å) and 2 Ti at 2.75 Å [cuboctahedron]"}, "shortest_distances_of_other_pairs_Å": {"Ti–W": 3.82, "Ti–Ti": 3.86, "W–W": 3.86}, "lowest_mixture_of_other_formulas": [{"formula": "TiWIr6", "space_group": "P-6m2", "share_of_atoms": 0.667, "formation_energy_eV_per_atom": -0.6, "structure_is_from": "OQMD"}, {"formula": "WIr3", "space_group": "P6_3/mmc", "share_of_atoms": 0.333, "formation_energy_eV_per_atom": -0.367, "structure_is_from": "the Materials Project"}], "energy_above_that_mixture_meV_per_atom": 19}, "notes_on_the_results": {"notes": ["No lower state came from starting with parallel or opposed spins."]}, "run_times": {"relaxation_and_ground_state": ["The learned potential PET-MAD, first guess at the structure, which DFT may not use (12 atoms): 12 s on 4 vCPUs (AMD EPYC).", "r²SCAN single point, 10 runs (12 atoms): from 14 s (196 k-points, light settings) to 42 s (243 k-points, spin-polarised, light settings) on 4 vCPUs (Intel Xeon), summing to 3.9 min.", "r²SCAN single point, 4 runs (24 atoms, spin-polarised, light settings): from 12 s (128 k-points) to 26 s (100 k-points) on 16 vCPUs, summing to 72 s.", "r²SCAN relaxation (12 atoms, 256 k-points, 5 steps): 13 s on 16 vCPUs (Intel Xeon).", "r²SCAN single point with band energies (12 atoms, 256 k-points, bands at 126 k-points): 12 s on 16 vCPUs (Intel Xeon).", "r²SCAN single point with density of states (12 atoms, 128 k-points, 1,024-point k-mesh for the density of states): 32 s on 4 vCPUs (Intel Xeon).", "r²SCAN+SOC single point with density of states (12 atoms, 128 k-points, 1,024-point k-mesh for the density of states): 40 s on 16 vCPUs (Intel Xeon).", "Together these used 55 vCPU-minutes."]}}